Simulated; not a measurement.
{"formula": "Gd(NO3)(OH)2", "space_group": "P2_1", "property": "relaxed structure and ground state", "method": {"name": "B3LYP", "program": "dft", "in_general": "The crystal is relaxed with density functional theory in a plane-wave PAW code, using B3LYP, a hybrid functional that was fitted to molecules, with a fifth of exact exchange, with spin. DFT starts from a learned potential's guess (PET-MAD or PET-OMat) where that lies near the starting structure, and from the starting structure too where the guess goes far. A few collinear magnetic orders are tried wherever a moment survives, and the relaxation keeps the starting symmetry unless such an order lowers it. All this is at 0 K, for perfectly ordered crystals, without zero-point energy, spin–orbit coupling, a Hubbard U or long-range dispersion forces. Here r²SCAN relaxes each crystal first and searches its magnetic orders. B3LYP then relaxes it again on a coarser k-mesh, and its energy is corrected to the usual mesh by the change that r²SCAN shows between the two. In HSE06, where we tested it, that leaves an error of about 2 meV per atom in an insulator, and up to 20 in a metal. Where both functionals give a crystal no moments and a gap of over 0.15 eV, and r²SCAN shows that the coarser mesh displaces its structure, that is corrected in the same way."}, "values": {"volume_Å3_per_atom": 10.68, "density_g_per_cm3": 4.37, "formation_energy_eV_per_atom": -1.532, "band_gap_eV": 5.96, "least_direct_gap_eV": 5.96, "magnetic_order": "antiferromagnetic", "net_spin_moment_μB_per_formula_unit": 0.0, "largest_atomic_spin_moment_μB": 6.9}, "structure": {"cell": {"a": 6.49, "b": 3.771, "c": 7.896, "beta": 95.87}, "sites": [["Gd", "2a", 0.2393, 0, 0.413], ["N", "2a", 0.277, 0.3566, 0.0786], ["H", "2a", 0.0811, 1.0052, 0.75], ["H", "2a", 0.3418, 0.4846, 0.6904], ["O", "2a", 0.0141, 0.0099, 0.6353], ["O", "2a", 0.1554, 0.1038, 0.0963], ["O", "2a", 0.3068, 0.4737, 0.9407], ["O", "2a", 0.3701, 0.4832, 0.2159], ["O", "2a", 0.3788, 0.4927, 0.5753]], "relaxed_in": "B3LYP", "starting_structure": "a measured one from the Crystallography Open Database", "before_relaxation": {"space_group": "P2_1", "cell": {"a": 6.355, "b": 3.723, "c": 7.749, "beta": 96.92}, "sites": [["Gd", "2a", 0.2369, 0, 0.4086], ["N", "2a", 0.2769, 0.3697, 0.0728], ["H", "2a", 0.0838, 0.9987, 0.7533], ["H", "2a", 0.3261, 0.4976, 0.6797], ["O", "2a", 0.02, 0.0097, 0.6403], ["O", "2a", 0.1529, 0.1111, 0.0842], ["O", "2a", 0.3104, 0.5017, 0.9319], ["O", "2a", 0.371, 0.4787, 0.2138], ["O", "2a", 0.3785, 0.5037, 0.5749]]}}, "measured": ["Measured at an unlisted temperature: a = 6.355 Å, b = 3.723 Å, c = 7.749 Å and β = 96.92° (Song et al., Chemistry of Materials, 2017; COD 4002700). The relaxed volume is 5.6% larger. In the measured cell, the relaxed fractional coordinates put every atom within 0.13 Å of its measured place."], "notes_on_the_results": {"notes": ["Relaxed Gd(NO₃)(OH)₂: space group P2_1, 18 atoms in the primitive cell, 10.68 Å³ per atom, 4.37 g/cm³", "Neighbours: Gd has 9 O at 2.38 to 2.69 Å. N has 3 O (1 at 1.21, 1 at 1.25 and 1 at 1.28 Å). H1 has 1 O at 0.96 Å, and faces 1 O at 2.66 Å (O–H···O 134°). H2 has 1 O at 0.96 Å, and faces 1 O at 2.01 Å (O–H···O 172°). O1 and O5 have 1 H at 0.96 Å and 3 Gd at 2.38 to 2.53 Å. O2 has 1 N at 1.25 Å and 1 Gd at 2.54 Å. O3 has 1 N at 1.21 Å. O4 has 1 N at 1.28 Å and 2 Gd at 2.60 and 2.69 Å. The shortest Gd–N distance is 3.00 Å and Gd–Gd 3.77 Å.", "The strongest bonds, judged by their lengths, form layers, and the shortest contact between those is H–O at 2.01 Å. Between atoms other than H it is O–O at 2.97 Å.", "DFT ends in this structure both from the starting structure and from a learned potential's guess. Those two relaxations were in r²SCAN, from whose result B3LYP went on.", "Formation energy: −1.532 eV per atom, from ferromagnetic hcp Gd (space group P6_3/mmc), N₂ molecules, H₂ molecules and O₂ molecules.", "Magnetism: undecided, since B3LYP can't rank its best parallel and opposed orders. The results here are for the one that is antiferromagnetic, with no net moment. Spins are opposed in all of the Gd–Gd pairs at 3.77 Å and in half at 3.99 Å. The spins form alternating (012) layers, 2.7 Å apart. The moments within atomic spheres, whose radii are about 0.4 of each atom's shortest bond and so grow with it, are Gd ±6.90 μB. r²SCAN searched the magnetic orders from ten collinear starts, and its best with opposed spins was then relaxed in B3LYP, as were parallel spins. In B3LYP it lies 0.5 meV per Gd below them, which is too little to rank them. The order that can't be ranked against this one has a net moment. In r²SCAN itself, the best order with opposed spins lies 0.9 meV per Gd below parallel spins.", "r²SCAN had relaxed the crystal to 10.06 Å³ per atom.", "Band gap (B3LYP): 5.96 eV, direct. That is in the zone of the magnetic cell, which is twice as large as the crystal's primitive cell and folds its bands. The nitrate ion also absorbs light near 4.1 eV, by an excitation within the ion, which a band gap leaves out (in water at 303 nm: Holliman et al., 2017, Sci. Rep. 7, 11105). On this structure r²SCAN's gap is 4.24 eV, and direct."]}, "run_times": {"this_calculation": ["r²SCAN single point, 15 runs (spin-polarised): from 10 s (18 atoms, 36 k-points, light settings) to 18 s (18 atoms, 54 k-points) on 4 vCPUs (AMD EPYC), summing to 3.4 min.", "r²SCAN single point, 5 runs (spin-polarised): from 7 s (36 atoms, 16 k-points) to 30 s (36 atoms, 108 k-points) on 16 vCPUs, summing to 81 s.", "r²SCAN relaxation, 5 runs (spin-polarised): from 21 s (18 atoms, 54 k-points, 10 steps) to 94 s (36 atoms, 108 k-points, 2 steps) on 16 vCPUs, summing to 3.6 min.", "B3LYP single point, 2 runs (spin-polarised): 29 s (18 atoms, 32 k-points) and 93 s (36 atoms, 16 k-points) on 16 vCPUs.", "PBEsol+U single point, 2 runs (spin-polarised): 8 s (18 atoms, 18 k-points) and 14 s (36 atoms, 8 k-points) on 4 vCPUs (AMD EPYC).", "B3LYP single point, 2 runs (spin-polarised): 1.8 min (18 atoms, 32 k-points) and 16 min (36 atoms, 16 k-points) on 16 vCPUs.", "B3LYP relaxation, 2 runs (spin-polarised): 2.6 min (18 atoms, 32 k-points, 10 steps) and 4.5 min (36 atoms, 16 k-points, 11 steps) on 16 vCPUs (Intel Xeon).", "r²SCAN single point with band energies, 3 runs (36 atoms, 108 k-points, spin-polarised): from 1.9 min (bands at 46 k-points) to 2.5 min (bands at 15 k-points) on 16 vCPUs (Intel Xeon), summing to 6.9 min.", "B3LYP single point with band energies (36 atoms, 16 k-points, bands at 3 k-points, spin-polarised): 3.3 min on 16 vCPUs (Intel Xeon).", "Together these used 11 vCPU-hours."]}}